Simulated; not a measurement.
{"formula": "SrZr(PO4)2", "space_group": "C2/m", "property": "band gap under pressure", "method": {"name": "r²SCAN, from cells of slightly less and more volume with the shape and atoms relaxed, at 0 K", "program": "dft", "known_error": "In our tests of r²SCAN on nine mostly stiff crystals without moments, the gap's dE/d ln V was on average 1.0 eV from the measured one and its dE/dP 7 meV per GPa, though a soft crystal's error per GPa can be many times that."}, "notes": ["The remaining notes are on the crystal's structure and ground state.", "The gap in r²SCAN is typically 20 to 30% too narrow, by our tests."], "structure": {"cell": {"a": 8.324, "b": 5.339, "c": 7.554, "beta": 92.3}, "sites": [["Sr", "2a", 0, 0, 0], ["Zr", "2c", 0, 0, 0.5], ["P", "4i", 0.3639, 0, 0.7294], ["O", "4i", 0.2366, 0, 0.5765], ["O", "4i", 0.2974, 0, 0.9116], ["O", "8j", 0.0303, 0.2633, 0.2958]], "relaxed_in": "r²SCAN", "starting_structure": "a calculated one from the Open Quantum Materials Database"}, "values": {"gap_slope_with_pressure_meV_per_GPa": 21.3, "gap_slope_with_log_volume_eV": -1.22, "least_direct_gap_slope_with_log_volume_eV": -1.22, "hydrostatic_bulk_modulus_GPa": 57.6}, "ground_state": {"method": "r²SCAN", "program": "dft", "energy_above_hull_meV_per_atom": 10, "band_gap_eV": 4.71, "magnetic_order": "none"}, "notes_on_the_results": {"notes": ["With 2% less and more volume (steps of 0.02 in ln V), and the shape and atoms relaxed, the pressure changes by +1.18 and −1.12 GPa, which is a bulk modulus of 57.6 GPa. Each 1% of volume changes a by 0.57%, b by 0.10% and c by 0.31%, and the angles too.", "The r²SCAN gap changes by +25 meV when squeezed and by −24 meV when stretched, so dE/d ln V is −1.22 eV and dE/dP is 21.3 meV per GPa.", "The gap stays direct, so the least direct gap has nearly the same slope.", "The remaining notes are on the crystal's structure and ground state.", "Another structure of this formula, one from the Materials Project in space group P-1, lies 6 meV per atom below the crystal."]}, "run_times": {"this_property": ["r²SCAN relaxation in a fixed cell, 7 runs (12 atoms, 240 k-points): from 10 s (2 steps) to 28 s (6 steps) on 16 vCPUs (AMD EPYC), summing to 1.9 min.", "r²SCAN single point with band energies, 3 runs (12 atoms, bands at 53 k-points): from 13 s (48 k-points) to 14 s (63 k-points) on 4 vCPUs (AMD EPYC), summing to 40 s.", "Together these used 32 vCPU-minutes."]}}